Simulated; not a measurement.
{"material": "amorphous Si₃N₄", "defect": "Na in place of Si", "method": "These results are calculated by density functional theory, in the hybrid HSE06 unless a key names another functional. The film is modelled by 6 periodic cells, with no surface, which were chosen from 32 for a low energy, a wide gap and few dangling bonds. First learned NEP potentials quenched them from the melt at about 20 K/ps and a chosen density, with springs against gas molecules, and the learned PET-MAD-S 1.6 annealed those. r²SCAN then aged each by keeping whichever of over 100 local disturbances lowered it, and r²SCAN+rVV10 relaxed it to zero stress. Plain r²SCAN then relaxed its atoms once more. Each site is a random Si atom of a cell. The film only relaxes about the defect, and isn't melted or annealed with it, so an impurity that was there during growth may be bonded otherwise. Our plane-wave PAW DFT code relaxed each charge at fixed volume and spin, first in r²SCAN (500 eV) from distorted starts and from the neighbouring charges' structures, and then in HSE06 (450 eV) from the best of those, at Γ. Spin–orbit coupling and zero-point motion are left out. Charged cells have Kumagai and Oba's correction, and vertical levels that of Gake et al., both in our own code, with the film's dielectric constants from perturbation theory in r²SCAN, at Γ in one to three of its cells.", "known_error": "In our tests, mostly on vacancies, H and main-group guests in oxides and nitrides, a site's thermodynamic level in HSE06 moved by 0.05 eV in VASP at the same structures (root mean square), by 0.2 in a cell four times as large, and by 0.2 with 60% more starts, which moved a mean of six sites by 0.1. Most hardly moved, and a few by 1 eV or more. Those starts moved HSE06's vertical levels by 0.4 eV, and formation energies in both HSE06 and r²SCAN by 0.2, apart from two sites in Si₃N₄. Where we compared them, HSE06's gaps of such cells lay from about 1.5 eV under measured ones (SiO₂ and AlN) to about 1 over (Nb₂O₅), so whether a level near an edge is in a real film's gap isn't settled.", "check_against_measurements": "We found no measured level of an identified defect in an amorphous nitride. In HSE06, eleven vertical levels in amorphous oxides were 0.9 eV from measured absorption, photoemission and detrapping energies (root mean square), which misses our bar of 0.6, though an absorption also has the attraction that these leave out. The error in a change was 1.2 eV, against 2.1 for predicting none. HSE06's thermodynamic levels in two silicate glasses failed against redox potentials in melts: under 80% of pairs were in order, and changes were worse than predicting none. A melt compensates each charge and these cells don't, and the errors follow the defect's charge, by about 1 eV for each unit.", "definitions": "A level is the Fermi level at which two relaxed charges are equal in energy, whatever barrier lies between them. A vertical level keeps the atoms of its first charge, and has no attraction between electron and hole. Each method's edges are its own highest filled and lowest empty levels of the same cell with nothing added. They can be tail states, and they and the film's own traps can lie on the miscoordinated atoms that a fast quench leaves. U is the level at which a charge gains an electron less that at which it loses one. It is given only at sites where every carrier is on or beside the defect, and the spin on the Na changes in both steps with no bond between anions made or broken, so its mean needn't be the difference of the mean levels. A carrier counts as spread if under about half of it lies in a sphere of 15 atoms' volume. So small a cell can't hold a shallow, hydrogen-like state. A state with no unpaired electron is spin-restricted. Each method has its own state of each charge, which is the lowest that it found, except that one with a spread carrier has to be 0.7 eV lower to count, and one with a carrier trapped elsewhere 0.5 eV. Charges that weren't tried can be lower, as the film itself can trap further carriers. A bond is any contact within 0.45 Å of the covalent radii's sum that no third atom bridges at over 80°. Formation energies have the Fermi level at the method's own valence edge, and exchange atoms with bcc Na and Si. They leave out what the glass itself gained, where undoing the defect shows a gain. If the Na held all the change, its formal valence would be the charge plus 4. An atom's spin or share is that in its Voronoi cell.", "charges_tried": ["−1", "−2", "−3"], "site": "6 of 6", "place_angstrom": [6.12, 8.46, 4.52], "bonds_of_the_Si_that_was_there_in_r2scan": "N at 1.69, N at 1.72, N at 1.76, N at 1.78 Å", "the_host_cells_atoms_by_number_of_bonds_in_r2scan": {"N": {"2": 1, "3": 60, "4": 3}, "Si": {"4": 46, "5": 2}}, "structure_before_relaxing_made_from_the_r2scan_host": {"lattice_angstrom": [[10.866, -0.088, 0.295], [-0.088, 10.494, 0.04], [0.295, 0.04, 10.724]], "positions_angstrom": {"N1": [0.56, 8.47, 8.02], "N2": [6.77, 1.31, 4.65], "N3": [5.46, 4.02, 6.15], "N4": [11.08, 0.32, 6.67], "N5": [6.6, 5.44, 7.87], "N6": [0.58, 2.93, 6.94], "N7": [1.44, 10.17, 0.39], "N8": [7.88, 6.0, 10.3], "N9": [8.5, 2.17, 2.71], "N10": [9.16, 0.1, 4.57], "N11": [7.4, 5.54, 5.11], "N12": [8.8, 4.0, 6.97], "N13": [10.14, 1.67, 0.5], "N14": [2.56, 9.46, 6.2], "N15": [0.53, 8.18, 5.36], "N16": [10.78, 8.97, 2.85], "N17": [2.85, 3.93, 5.92], "N18": [7.27, 5.29, 2.46], "N19": [3.77, 9.6, 8.88], "N20": [6.74, 8.08, 8.52], "N21": [9.9, 2.83, 4.82], "N22": [2.49, 5.02, 10.79], "N23": [3.82, 8.86, 0.98], "N24": [2.73, 0.16, 2.77], "N25": [8.17, 10.1, 2.03], "N26": [4.64, 6.51, 2.17], "N27": [5.17, 9.72, 3.69], "N28": [9.37, 2.07, 8.68], "N29": [5.74, 4.02, 1.01], "N30": [5.74, 1.39, 2.04], "N31": [5.2, 10.49, 7.02], "N32": [3.22, 2.82, 1.86], "N33": [2.08, 2.42, 10.16], "N34": [2.97, 1.57, 7.5], "N35": [4.16, 4.04, 8.75], "N36": [0.48, 3.46, 2.01], "N37": [10.99, 0.88, 2.86], "N38": [0.36, 0.39, 8.91], "N39": [8.87, 3.8, 0.54], "N40": [10.94, 6.4, 10.22], "N41": [3.0, 8.14, 3.52], "N42": [2.31, 6.0, 8.01], "N43": [2.71, 6.46, 5.18], "N44": [4.73, 4.79, 3.91], "N45": [5.19, 7.09, 4.96], "N46": [8.89, 6.88, 6.83], "N47": [2.33, 7.55, 10.11], "N48": [9.02, 7.32, 1.6], "N49": [9.65, 6.61, 4.09], "N50": [7.03, 9.1, 5.88], "N51": [7.68, 1.71, 10.8], "N52": [6.64, 2.66, 8.36], "N53": [9.05, 9.47, 7.54], "N54": [0.88, 6.53, 1.98], "N55": [0.31, 5.39, 5.89], "N56": [9.08, 8.6, 9.98], "N57": [6.46, 8.27, 0.68], "N58": [6.57, 10.36, 9.38], "N59": [4.82, 1.87, 10.21], "N60": [4.96, 6.52, 9.99], "N61": [7.26, 7.85, 3.43], "N62": [4.25, 1.96, 4.33], "N63": [1.7, 2.18, 4.42], "N64": [8.2, 1.24, 6.52], "Si65": [0.89, 9.34, 6.56], "Si66": [2.95, 9.13, 10.43], "Si67": [10.32, 6.74, 5.67], "Si68": [1.88, 3.47, 0.88], "Si69": [6.73, 0.32, 6.06], "Si70": [2.07, 5.41, 6.33], "Si71": [3.76, 9.37, 2.68], "Si72": [5.75, 5.49, 5.22], "Si73": [10.85, 1.45, 8.01], "Si74": [4.27, 3.53, 5.05], "Si75": [6.41, 1.53, 9.67], "Si76": [9.79, 2.87, 1.7], "Si77": [5.62, 3.99, 7.84], "Si78": [1.17, 6.35, 0.41], "Si79": [3.48, 2.45, 9.13], "Si80": [1.11, 10.22, 2.11], "Si81": [9.62, 10.22, 3.07], "Si82": [3.46, 5.54, 9.41], "Si83": [9.39, 6.96, 10.65], "Si84": [1.24, 7.14, 8.8], "Si85": [5.44, 9.52, 8.44], "Si86": [6.53, 6.42, 9.26], "Si87": [8.01, 6.3, 3.68], "Si88": [8.48, 1.75, 4.43], "Si89": [5.54, 5.07, 2.37], "Si90": [2.92, 1.78, 3.28], "Si91": [7.44, 4.7, 0.83], "Si92": [7.69, 8.43, 1.91], "Si93": [4.84, 7.47, 0.77], "Si94": [11.19, 2.34, 3.77], "Si95": [7.95, 5.44, 6.74], "Si96": [9.18, 2.37, 10.31], "Si97": [10.43, 7.3, 2.68], "Si98": [4.79, 2.54, 1.08], "Si99": [10.35, 3.78, 6.24], "Si100": [3.87, 6.66, 3.83], "Si101": [8.17, 2.56, 7.61], "Si102": [7.41, 8.99, 9.97], "Si103": [7.93, 8.29, 7.11], "Si104": [7.45, 1.14, 1.7], "Si105": [10.16, 9.35, 8.9], "Si106": [2.25, 8.09, 5.03], "Si107": [3.48, 10.44, 7.3], "Si108": [5.49, 0.96, 3.66], "Si109": [2.04, 2.47, 6.17], "Si110": [0.99, 1.05, 10.33], "Si111": [9.46, 0.06, 6.2], "Na112": [6.12, 8.46, 4.52]}}, "gap_in_hse06_ev": 3.91, "gap_in_r2scan_ev": 3.02, "levels": [{"charges": "−1/−2", "above_valence_edge_in_hse06_ev": 2.25, "below_conduction_edge_in_hse06_ev": 1.66, "above_valence_edge_in_r2scan_ev": 1.36, "notes_on_hse06": ["Here the spin changes on the atoms beside the Na, and hardly on the Na itself."]}, {"charges": "−2/−3", "above_valence_edge_in_hse06_ev": 2.07, "below_conduction_edge_in_hse06_ev": 1.85, "above_valence_edge_in_r2scan_ev": 1.54, "notes_on_hse06": ["Here the spin changes on the atoms beside the Na, and hardly on the Na itself."]}, {"charges": "−1/−3", "above_valence_edge_in_hse06_ev": 2.16, "below_conduction_edge_in_hse06_ev": 1.75, "above_valence_edge_in_r2scan_ev": 1.45}], "vertical_levels": [{"from_charge": "−2", "to_charge": "−3", "above_valence_edge_in_hse06_ev": 3.41, "below_conduction_edge_in_hse06_ev": 0.5}, {"from_charge": "−3", "to_charge": "−2", "above_valence_edge_in_hse06_ev": 1.2, "below_conduction_edge_in_hse06_ev": 2.71}], "states_in_hse06": [{"charge": "−1", "unpaired_electrons": 0, "carriers": "on or beside the defect", "lowest_of_the_charges_tried_at_fermi_levels": "below 2.16 eV", "formation_energy_in_r2scan_ev": 7.16, "correction_included_in_hse06_ev": 0.22, "bonds_of_the_added_Na": "N at 2.16, N at 2.17, N at 2.22, N at 2.22, N at 2.73 Å", "new_bonds_between_anions": ["N43–N45 at 1.51 Å"], "other_minima": [{"uncorrected_energy_over_this_in_hse06_ev": 0.07, "unpaired_electrons": 0}, {"uncorrected_energy_over_this_in_hse06_ev": 0.94, "unpaired_electrons": 2, "carriers": "some trapped elsewhere in the film"}], "unpaired_electrons_tried_in_either_method": [0, 2], "starts": {"HSE06": 4, "r²SCAN": 16}, "largest_force_ev_per_angstrom": 0.038, "relaxed_positions_of_atoms_that_moved_over_0.15_angstrom": {"N4": [10.96, 0.25, 6.6], "N11": [7.15, 5.8, 5.25], "N24": [2.59, 0.12, 2.74], "N27": [5.01, 9.9, 3.51], "N30": [5.8, 1.54, 2.01], "N31": [5.23, 10.35, 6.94], "N43": [2.97, 6.51, 5.4], "N45": [4.45, 6.76, 5.5], "N50": [7.49, 9.35, 6.07], "N53": [9.12, 9.53, 7.78], "N61": [7.07, 7.81, 3.45], "Si72": [5.56, 5.41, 5.38], "Si87": [7.87, 6.41, 3.74], "Si92": [7.58, 8.41, 2.02], "Si103": [8.05, 8.34, 7.27], "Si105": [10.24, 9.36, 9.04], "Si111": [9.22, -0.11, 6.21], "Na112": [5.73, 8.5, 5.0]}}, {"charge": "−2", "unpaired_electrons": 1, "carriers": "on or beside the defect", "formation_energy_in_r2scan_ev": 8.52, "correction_included_in_hse06_ev": 0.89, "bonds_of_the_added_Na": "N at 2.10, N at 2.13, N at 2.16, N at 2.19, N at 2.72 Å", "atoms_with_most_spin": [{"atom": "N45", "spin": 0.61, "from_the_added_atom_angstrom": 2.1, "bonds": "Si at 1.69, Si at 1.77, Na at 2.10 Å"}, {"atom": "N43", "spin": 0.28, "from_the_added_atom_angstrom": 3.8, "bonds": "Si at 1.70, Si at 1.74, Si at 1.82 Å"}], "other_minima": [{"uncorrected_energy_over_this_in_hse06_ev": 0.5, "unpaired_electrons": 1}], "unpaired_electrons_tried_in_either_method": [1], "starts": {"HSE06": 3, "r²SCAN": 12}, "largest_force_ev_per_angstrom": 0.034, "relaxed_positions_of_atoms_that_moved_over_0.15_angstrom": {"N3": [5.46, 3.87, 6.18], "N4": [10.95, 0.26, 6.6], "N24": [2.6, 0.15, 2.7], "N27": [5.1, 9.94, 3.33], "N30": [5.83, 1.66, 2.03], "N44": [4.84, 4.61, 3.88], "N45": [4.94, 6.79, 5.29], "N50": [7.48, 9.38, 6.07], "N53": [9.11, 9.54, 7.78], "Si72": [5.74, 5.3, 5.24], "Si92": [7.59, 8.4, 2.04], "Si103": [8.04, 8.35, 7.26], "Si111": [9.21, -0.1, 6.21], "Na112": [5.79, 8.67, 4.89]}}, {"charge": "−3", "unpaired_electrons": 0, "lowest_of_the_charges_tried_at_fermi_levels": "above 2.16 eV", "formation_energy_in_r2scan_ev": 10.06, "correction_included_in_hse06_ev": 1.93, "bonds_of_the_added_Na": "N at 2.10, N at 2.15, N at 2.16, N at 2.20, N at 2.80 Å", "unpaired_electrons_tried_in_either_method": [0], "starts": {"HSE06": 2, "r²SCAN": 8}, "largest_force_ev_per_angstrom": 0.018, "relaxed_positions_of_atoms_that_moved_over_0.15_angstrom": {"N3": [5.5, 3.82, 6.19], "N4": [10.92, 0.27, 6.62], "N24": [2.61, 0.17, 2.68], "N27": [5.14, 9.92, 3.31], "N30": [5.82, 1.65, 2.04], "N41": [3.09, 8.26, 3.62], "N43": [2.5, 6.46, 5.03], "N44": [5.03, 4.38, 3.84], "N45": [5.02, 6.68, 5.2], "N50": [7.46, 9.39, 6.09], "N53": [9.1, 9.53, 7.78], "N62": [4.17, 1.84, 4.36], "Si72": [5.8, 5.26, 5.17], "Si100": [3.9, 6.76, 3.95], "Si103": [8.02, 8.34, 7.27], "Si111": [9.19, -0.1, 6.22], "Na112": [5.82, 8.59, 4.86]}}]}